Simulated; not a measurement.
{"title": "The residual resistivity of amorphous Ni45Al30N25", "composition, at.%": {"Ni": 45.0, "Al": 30.0, "N": 25.0}, "series": ["The residual resistivity of amorphous Ni–Al–N with Ni:Al about 3:2", "The residual resistivity of amorphous Ni–Al–N with about 25 at.% N"], "method": "The Kubo–Greenwood formula, summed by our own script on the levels and velocities of plane-wave PAW DFT in VASP 6.6.1, in PBEsol, r²SCAN and LDA, all on structures that PBEsol relaxed at 520 eV on 2×2×2 k-points. Each method has one self-consistent run on each cell, on 8 other inequivalent k-points, at 400 eV, with a Gaussian smearing of 0.1 eV and the PBE PAW datasets N, Al and Ni. The moments are collinear and began parallel, but were free to turn over, and no other magnetic order was tried. Each spin's resistivity is fitted alone, and the two are combined in parallel, as if no spin flipped. PBEsol comes first, since r²SCAN tends to overestimate metals' moments. Since weak moments are easily lost, each run's charge first settled without spin, and moments of 0.4 μB on each Ni then had 20 steps of plain mixing, before Pulay's. The atoms' relaxation lacked that care, and may have had smaller moments or none. A periodic cell conducts perfectly by itself, so each one's conductivity, as a mean over directions, was summed with an added scattering rate η of 0.1 to 0.5 eV (a Lorentzian's half width), and fitted to 1/(ρ + aη) + cη. The result is the cells' mean ρ, and the extrapolation is our own. The atoms are at rest, so it leaves out phonons, as well as grain boundaries, surfaces, spin–orbit coupling and localisation beyond the cell.", "structures found by": "Three glasses of 140 atoms in a cube were quenched on the learned potential PET-MAD-XS, which has no spin, with every mass set to 40 u. Each random packing was held at 4200 K for 4 ps, cooled to 1260 K at a fixed volume, in 20 ps, and then further at zero pressure. The learned potential PET-MAD relaxed its atoms, and PBEsol then relaxed those and its volume. That is a far faster quench than any real one, and a deposited film may be less dense, differently ordered, partly crystalline or of several phases.", "our tests": "We haven't tested the size of the glass's cell, or the speed of its quench.", "lab check": "This method missed its lab check on glasses. r²SCAN (or PBEsol, for one with moments) was off by a factor of 1.5 on average, where our limit for passing is 1.35, against the measured resistivities of 14 amorphous alloys of transition metals with Si, Al or N. It was too low for 12 of them, and sevenfold too low for the richest in Si. It also put two of Ti with Si in the wrong order, among three pairs that differ only in composition. All were of two elements, only one had N, and none had Cu, Ru, Rh, Ir, B, C, O or two transition metals.", "doubts": ["Its moments began parallel, and its electrons' spins never flip. Unaligned moments or spin–orbit coupling could raise the value. r²SCAN tends to overestimate metals' moments.", "Some of these results are doubtful; see the notes after them."], "results": {"PBEsol": {"the residual resistivity, in µΩ·cm": 280, "the same from each cell alone, µΩ·cm": [308, 290, 242], "the same from η of 0.2 to 0.6 eV, µΩ·cm": 276, "the same for each spin alone, along the starting moments and against them, as a mean over the cells with spin, µΩ·cm": [560, 560], "states at the Fermi level, per eV and atom": 0.52, "mean and largest size of an atom's moment, μB": [0.0, 0.45], "each cell's net moment and the sum of its atoms' moments' sizes, μB": [[0.5, 0.6], [1.2, 1.3], [0.0, 0.0]]}, "r²SCAN": {"the residual resistivity, in µΩ·cm": 325, "the same from each cell alone, µΩ·cm": [350, 339, 286], "the same from η of 0.2 to 0.6 eV, µΩ·cm": 314, "the same for each spin alone, along the starting moments and against them, as a mean over the cells with spin, µΩ·cm": [660, 640], "states at the Fermi level, per eV and atom": 0.42, "mean and largest size of an atom's moment, μB": [0.06, 0.88], "each cell's net moment and the sum of its atoms' moments' sizes, μB": [[6.3, 7.4], [9.2, 9.5], [8.8, 9.1]]}, "LDA": {"the residual resistivity, in µΩ·cm": 279, "the same from each cell alone, µΩ·cm": [308, 286, 242], "the same from η of 0.2 to 0.6 eV, µΩ·cm": 275, "the same for each spin alone, along the starting moments and against them, as a mean over the cells with spin, µΩ·cm": [560, 560], "states at the Fermi level, per eV and atom": 0.53, "mean and largest size of an atom's moment, μB": [0.0, 0.23], "each cell's net moment and the sum of its atoms' moments' sizes, μB": [[0.0, 0.0], [0.5, 0.5], [0.0, 0.0]]}}, "the methods' range, as % of their mean": 16, "the relaxed cells, in PBEsol": {"density, g/cm³": 5.72, "shortest and typical distance from an atom of the first element to the nearest of the second, Å": {"N–N": [2.66, 2.78], "N–Al": [1.79, 1.88], "N–Ni": [1.76, 1.94], "Al–Al": [2.49, 2.72], "Al–Ni": [2.26, 2.4], "Ni–Ni": [2.24, 2.39]}}, "the first cell": {"vectors, Å": [[11.572, 0.0, 0.0], [0.0, 11.572, 0.0], [0.0, 0.0, 11.572]], "atoms, Å": [["N", 4.47, 3.2, 7.03], ["N", 6.34, 7.14, 10.09], ["N", 10.32, 8.94, 6.5], ["N", 1.87, 7.97, 5.77], ["N", 11.46, 1.75, 3.65], ["N", 4.06, 4.79, 9.65], ["N", 7.34, 2.8, 6.6], ["N", 8.83, 0.03, 4.18], ["N", 11.01, 11.52, 5.84], ["N", 3.84, 6.58, 7.04], ["N", 4.6, 11.23, 10.46], ["N", 1.95, 4.66, 5.69], ["N", 4.96, 4.96, 0.67], ["N", 5.95, 1.27, 4.34], ["N", 1.6, 1.75, 6.37], ["N", 1.08, 4.3, 2.54], ["N", 11.55, 6.33, 7.42], ["N", 3.45, 6.03, 3.77], ["N", 3.52, 2.99, 4.21], ["N", 0.89, 3.54, 8.42], ["N", 5.16, 8.88, 7.53], ["N", 9.33, 4.56, 6.44], ["N", 7.75, 9.35, 8.08], ["N", 3.33, 0.18, 2.82], ["N", 6.42, 5.61, 7.58], ["N", 2.85, 10.52, 6.5], ["N", 7.05, 4.43, 10.01], ["N", 10.85, 6.86, 4.54], ["N", 9.26, 7.0, 9.08], ["N", 6.28, 0.3, 7.26], ["N", 0.54, 3.41, 11.24], ["N", 7.85, 5.74, 2.5], ["N", 1.52, 6.61, 9.97], ["N", 10.58, 10.93, 9.27], ["N", 6.45, 9.8, 4.98], ["Al", 5.78, 1.78, 6.14], ["Al", 6.53, 10.03, 6.81], ["Al", 7.3, 0.29, 1.19], ["Al", 1.69, 2.57, 9.85], ["Al", 10.1, 10.21, 4.78], ["Al", 2.39, 4.4, 3.84], ["Al", 5.57, 5.44, 10.57], ["Al", 6.54, 2.61, 10.39], ["Al", 2.91, 3.03, 5.96], ["Al", 11.48, 7.01, 9.09], ["Al", 6.88, 8.0, 0.18], ["Al", 10.91, 3.88, 9.46], ["Al", 10.83, 6.43, 1.22], ["Al", 5.62, 7.13, 6.68], ["Al", 1.72, 9.06, 4.27], ["Al", 3.29, 8.53, 7.03], ["Al", 2.79, 6.34, 5.55], ["Al", 0.13, 2.03, 7.54], ["Al", 4.42, 1.69, 3.32], ["Al", 4.51, 5.03, 7.85], ["Al", 2.37, 8.39, 9.85], ["Al", 10.94, 0.93, 1.84], ["Al", 0.08, 7.62, 6.14], ["Al", 9.94, 1.34, 5.08], ["Al", 1.79, 3.19, 1.13], ["Al", 8.72, 8.56, 2.5], ["Al", 6.99, 11.29, 3.97], ["Al", 7.72, 1.31, 8.01], ["Al", 6.32, 8.79, 9.12], ["Al", 4.34, 2.21, 8.61], ["Al", 1.14, 9.92, 0.37], ["Al", 0.92, 0.69, 4.99], ["Al", 11.12, 10.45, 7.38], ["Al", 9.57, 8.14, 10.69], ["Al", 6.82, 2.87, 3.68], ["Al", 0.83, 4.8, 7.11], ["Al", 7.57, 6.05, 9.09], ["Al", 3.02, 5.84, 10.86], ["Al", 8.93, 8.09, 7.5], ["Al", 5.17, 9.12, 3.75], ["Al", 2.29, 0.49, 7.57], ["Al", 10.95, 3.54, 3.2], ["Ni", 9.25, 10.85, 2.36], ["Ni", 4.95, 4.25, 3.77], ["Ni", 8.75, 1.64, 2.99], ["Ni", 8.88, 10.24, 9.36], ["Ni", 3.28, 7.73, 3.0], ["Ni", 10.86, 8.36, 3.43], ["Ni", 4.41, 11.39, 7.04], ["Ni", 4.2, 9.9, 9.14], ["Ni", 9.8, 5.74, 10.51], ["Ni", 10.59, 9.1, 1.06], ["Ni", 1.61, 0.89, 2.8], ["Ni", 9.37, 6.39, 3.21], ["Ni", 4.07, 5.69, 2.01], ["Ni", 4.61, 7.94, 10.71], ["Ni", 3.3, 1.3, 1.12], ["Ni", 6.4, 4.93, 1.78], ["Ni", 9.27, 7.82, 5.13], ["Ni", 0.69, 0.29, 9.38], ["Ni", 6.03, 10.27, 11.17], ["Ni", 3.5, 10.21, 11.52], ["Ni", 9.94, 0.98, 8.81], ["Ni", 7.87, 0.58, 10.47], ["Ni", 8.12, 4.18, 11.54], ["Ni", 5.71, 0.36, 9.15], ["Ni", 0.22, 5.89, 3.31], ["Ni", 10.19, 5.17, 5.03], ["Ni", 8.6, 3.39, 5.16], ["Ni", 6.83, 9.75, 1.99], ["Ni", 1.23, 0.64, 0.25], ["Ni", 8.9, 2.78, 9.78], ["Ni", 2.83, 7.94, 0.64], ["Ni", 6.71, 7.29, 2.48], ["Ni", 3.87, 3.09, 10.68], ["Ni", 6.88, 2.55, 1.29], ["Ni", 2.75, 10.04, 2.31], ["Ni", 1.77, 9.91, 8.16], ["Ni", 9.72, 5.41, 7.96], ["Ni", 8.4, 9.87, 0.17], ["Ni", 6.13, 4.26, 5.93], ["Ni", 5.13, 6.65, 4.26], ["Ni", 11.54, 9.44, 9.79], ["Ni", 7.18, 5.39, 4.14], ["Ni", 1.09, 8.12, 2.09], ["Ni", 9.5, 2.9, 7.29], ["Ni", 10.44, 3.98, 0.5], ["Ni", 4.88, 11.09, 1.94], ["Ni", 0.3, 10.39, 2.71], ["Ni", 8.0, 5.97, 6.31], ["Ni", 3.02, 11.03, 4.65], ["Ni", 4.86, 8.68, 1.42], ["Ni", 1.76, 5.88, 1.46], ["Ni", 0.63, 5.28, 10.99], ["Ni", 9.07, 1.96, 0.64], ["Ni", 11.0, 1.88, 10.9], ["Ni", 7.26, 3.72, 8.25], ["Ni", 3.09, 0.62, 9.9], ["Ni", 7.02, 7.96, 4.93], ["Ni", 8.7, 4.03, 2.37], ["Ni", 0.52, 7.68, 11.3], ["Ni", 10.32, 11.18, 11.15], ["Ni", 4.64, 3.28, 1.31], ["Ni", 8.5, 6.39, 0.9], ["Ni", 5.27, 1.07, 11.52]]}, "notes_on_the_results": {"doubts": ["Above about 300 µΩ·cm, localisation and the functionals' too small gaps matter, so the true value may be far higher.", "Its elements have begun to part, on the scale of the whole cell, so the value may depend on the cell's size."]}, "run_times": ["melting and quenching, on the learned potential PET-MAD-XS, 3 runs (140 atoms): 862 to 943 s each on 4 vCPUs (AMD EPYC, Intel Xeon).", "relaxations with the learned potential PET-MAD, and not DFT, 3 runs (140 atoms): 16 to 28 s each on 4 vCPUs (Intel Xeon).", "PBEsol test for moments, in VASP, 3 runs (140 atoms): 577 to 868 s each on 32 vCPUs (AMD EPYC).", "PBEsol relaxation, in VASP, 6 runs (140 atoms): 260 to 4,471 s each on 32 vCPUs (AMD EPYC, Intel Xeon).", "r²SCAN single point with optical matrix elements, in VASP, 3 runs (140 atoms): 2,693 to 6,184 s each on 32 vCPUs (AMD EPYC, Intel Xeon).", "PBEsol single point with optical matrix elements, in VASP, 3 runs (140 atoms): 1,417 to 2,497 s each on 32 vCPUs (AMD EPYC).", "LDA single point with optical matrix elements, in VASP, 3 runs (140 atoms): 1,599 to 2,811 s each on 32 vCPUs (AMD EPYC)."]}